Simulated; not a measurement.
{"formula": "TiIrGe", "space_group": "P-62c", "property": "relaxed structure and formation energy", "method": {"name": "r²SCAN", "program": "dft", "known_error": "On alloys and other crystals with few anions or none in our tests, it missed measured formation enthalpies by 0.05 eV per atom and volumes by 1.5% on average. Its competing phases and elements may have used any of our builds. Put on one zero, their energies agreed within 0.13 meV per atom in nine of ten, but about one magnetic run in fifty ended in another state."}, "notes": ["A learned potential took the relaxation's first steps, and DFT finished it. No distortion of lower symmetry was looked for, except any that an order of spins or orbitals brings, so the crystal may be unstable against one.", "The values with spin–orbit coupling rest on a further run, with no atom moved. All the others leave it out.", "The hull is built from a list of measured and predicted phases of these elements, in the same method. Most of those were relaxed by a learned potential and then loosely by DFT, which in a few left the potential's cell as it was.", "In our tests the cohesive energies of 22 transition metals missed by 0.4 eV per atom on average, and a compound carries its elements' errors in proportion.", "The states at the Fermi level are averaged over about 0.1 eV.", "A label such as Ir1 counts that element's sites, in the structure's order.", "The formation energy is relative to ω-Ti (lower in r²SCAN than its usual form), fcc Ir and diamond Ge."], "structure": {"cell": {"a": 6.859, "c": 6.826}, "sites": [["Ti", "6h", 0.0288, 0.4045, 0.25], ["Ir", "2b", 0, 0, 0.25], ["Ir", "4f", "1/3", "2/3", 0.54], ["Ge", "6g", 0.7228, 0, 0]], "relaxed_in": "r²SCAN", "before_relaxation": {"source": "a calculated one from the Alexandria database", "space_group": "P-62c", "cell": {"a": 6.922, "c": 6.82}, "sites": [["Ti", "6h", 0.0294, 0.4047, 0.25], ["Ir", "2b", 0, 0, 0.25], ["Ir", "4f", "1/3", "2/3", 0.5395], ["Ge", "6g", 0.7225, 0, 0]]}}, "values": {"formation_energy_eV_per_atom": -0.783, "energy_above_hull_meV_per_atom": 0, "cohesive_energy_eV_per_atom": 6.01, "band_gap_eV": 0.0, "states_at_fermi_level_per_eV_per_atom": 0.42, "unenhanced_sommerfeld_coefficient_mJ_per_K2_per_mol_of_atoms": 0.99, "density_g_per_cm3": 11.2, "volume_Å3_per_atom": 15.45, "magnetic_order": "none", "formation_energy_with_spin_orbit_eV_per_atom": -0.779, "band_gap_with_spin_orbit_eV": 0.0, "states_at_fermi_level_with_spin_orbit_per_eV_per_atom": 0.35, "dimensions_of_bonding": 3, "is_polar": false, "nearest_neighbours_Å": {"Ir–Ge": 2.52, "Ti–Ir": 2.68}, "neighbours": {"Ti": "5 Ir (1 at 2.68, 2 at 2.69 and 2 at 2.79 Å), 6 Ge (2 at 2.84, 2 at 2.85 and 2 at 3.03 Å) and 4 Ti (2 at 3.39 and 2 at 3.43 Å)", "Ir1": "6 Ge at 2.55 Å and 3 Ti at 2.68 Å", "Ir2": "3 Ge at 2.52 Å, 6 Ti (3 at 2.69 and 3 at 2.79 Å) and 1 Ir at 2.87 Å", "Ge": "4 Ir (2 at 2.52 and 2 at 2.55 Å) and 6 Ti (2 at 2.84, 2 at 2.85 and 2 at 3.03 Å)"}, "shortest_distances_of_other_pairs_Å": {"Ge–Ge": 3.29}, "lowest_mixture_of_other_formulas": [{"formula": "Ti4Ir7Ge6", "space_group": "Im-3m", "share_of_atoms": 0.498, "formation_energy_eV_per_atom": -0.643, "structure_is_by_analogy": true}, {"formula": "Ti5Ge4", "space_group": "Pnma", "share_of_atoms": 0.297, "formation_energy_eV_per_atom": -0.737, "structure_is_from": "the Materials Project"}, {"formula": "Ti2Ir5Ge", "space_group": "Pbam", "share_of_atoms": 0.205, "formation_energy_eV_per_atom": -0.794, "structure_is_from": "Alexandria"}], "energy_above_that_mixture_meV_per_atom": -81}, "measured": ["Measured on GeIrTi (Pnma): band gap 0 eV (a metal, no gap)."], "notes_on_the_results": {"notes": ["Another structure of this formula, one from the Materials Project in space group Pnma, lies 7 meV per atom above the crystal.", "No lower state came from starting with parallel or opposed spins."]}, "run_times": {"relaxation_and_ground_state": ["The learned potential PET-MAD, first guess at the structure, which DFT may not use (18 atoms): 15 s on 4 vCPUs (Intel Xeon).", "r²SCAN single point, 8 runs (18 atoms): from 20 s (5×5×5 k-mesh, light settings) to 66 s (392 k-points) on 4 vCPUs (Intel Xeon), summing to 4.8 min.", "r²SCAN single point, 5 runs (spin-polarised, light settings): from 10 s (18 atoms, 5×5×5 k-mesh) to 84 s (36 atoms, 90 k-points) on 16 vCPUs, summing to 2.8 min.", "r²SCAN relaxation (18 atoms, 6×6×6 k-mesh, 7 steps): 41 s on 16 vCPUs (Intel Xeon).", "r²SCAN single point with band energies (18 atoms, 6×6×6 k-mesh, bands at 92 k-points): 47 s on 16 vCPUs (Intel Xeon).", "r²SCAN single point with density of states (18 atoms, 5×5×5 k-mesh, 10×10×10 k-mesh for the density of states): 15 s on 16 vCPUs (Intel Xeon).", "r²SCAN+SOC single point with density of states (18 atoms, 5×5×5 k-mesh, 10×10×10 k-mesh for the density of states): 46 s on 16 vCPUs (AMD EPYC).", "Together these used 1.7 vCPU-hours."]}}